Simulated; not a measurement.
{"formula": "CuPdRhS4", "space_group": "Imma", "property": "orbital make-up of the electronic states", "method": {"name": "r²SCAN, with Löwdin's projections of the states", "program": "our DFT code", "known_error": "In our tests on 61 crystals, our DFT code and VASP agreed within 0.05 eV on a centre and 1 point on a share nine times in ten, but another choice of orbitals often changes a share by 10 to 60% of itself, and typically moves a centre by 0.1 eV, or by 0.3 for an early metal's d and 0.7 for a metal's p."}, "notes": ["Our DFT code projects the states on free atoms' orbitals, made orthogonal by Löwdin's method, and our own script averages over energy, so counts and shares are approximate.", "A shell's centre is the mean energy of the middle 80% of its filled states, over all its element's atoms, and its marks are the means around their 10% and 90% points. Its count includes its share of the bonds, so a formally empty shell has one too.", "Energies are from the valence-band top, and states are counted down to −12 eV, or −17 for S 3p. A shell may have gaps between its marks, so its centre is a mean and needn't be a level. Weight in a distant band can pull a mark far out, and the centre too.", "The shares of the highest filled and the lowest empty state are means over any states that are degenerate with them. Those within 0.3 eV can differ, since a flatter band nearby can outweigh that state.", "The rest of the states lies in shells that aren't named, such as most elements' outer s, or in no orbital, as between the atoms. Most metals' empty p shells aren't projected on, so their neighbours' counts and shares take in part of that weight.", "The remaining notes are on the crystal's structure and ground state.", "r²SCAN puts Cu's and Ag's filled d levels too high, so such a compound's gap is typically 0.6 to 1.1 eV too narrow, and can close."], "structure": {"cell": {"a": 6.974, "b": 7.003, "c": 9.859}, "sites": [["Cu", "4e", 0, 0.25, 0.6275], ["Pd", "4a", 0, 0, 0], ["Rh", "4c", 0.25, 0.25, 0.25], ["S", "8h", 0, 0.0212, 0.2428], ["S", "8i", 0.2347, 0.25, 0.01]], "relaxed_in": "r²SCAN", "starting_structure": "a calculated one from the Alexandria database"}, "values": {"filled_shells": {"Cu 3d": {"electrons_per_atom": 9.6, "centre_eV": -2.29, "lower_mark_eV": -4.0, "upper_mark_eV": -1.0}, "Pd 4d": {"electrons_per_atom": 8.5, "centre_eV": -4.18, "lower_mark_eV": -6.0, "upper_mark_eV": -2.1}, "Rh 4d": {"electrons_per_atom": 7.8, "centre_eV": -2.76, "lower_mark_eV": -5.5, "upper_mark_eV": -0.7}, "S 3p": {"electrons_per_atom": 4.5, "centre_eV": -3.81, "lower_mark_eV": -6.1, "upper_mark_eV": -0.8}}, "shares_within_0.3_eV_of_the_valence_band_top_percent": {"S 3p": 58, "Rh 4d": 20, "Cu 3d": 17, "Pd 4d": 3, "the rest": 3}, "shares_within_0.3_eV_of_the_conduction_band_bottom_percent": {"S 3p": 47, "Pd 4d": 27, "Cu 3d": 8, "Rh 4d": 6, "the rest": 12}, "shares_of_the_highest_filled_state_percent": {"S 3p": 55, "Rh 4d": 28, "Cu 3d": 14, "Pd 4d": 1, "the rest": 2}, "shares_of_the_lowest_empty_state_percent": {"S 3p": 39, "Pd 4d": 35, "Cu 3d": 9, "the rest": 17}}, "ground_state": {"method": "r²SCAN", "program": "our DFT code", "energy_above_hull_meV_per_atom": 0, "magnetic_order": "none"}, "run_times": {"this_property": ["Our DFT code, r²SCAN single point with density of states (14 atoms, 5×5×5 k-mesh, 10×10×10 k-mesh for the density of states): 18 s on 16 vCPUs (AMD EPYC)."]}}